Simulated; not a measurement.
{"title": "CH₃* + H* → CH₄(g), at two bonded surface atoms (Ge–CH₃ and Sn–H) on otherwise H-covered Ge(110)", "sort": "recombinative desorption", "process": "epitaxy on Ge from the vapour, or its doping, pretreatment or contamination", "equation": "CH₃* + H* → CH₄(g)", "surface": "H-covered Ge(110): unreconstructed. Each dangling bond bears H, except at the reacting site. The site is two bonded surface atoms (Ge and Sn), of which the first bears CH₃ and the second H. In the equation, * marks a group on the surface.", "series": [{"series": "recombinative desorption, as the reaction changes (crystal: Ge; face: (110); cover of the other sites: H; site: two bonded surface atoms; site's atoms: Ge and Sn)", "what_changes": "the reaction", "here": "CH₃* + H* → CH₄(g), at two bonded surface atoms (Ge–CH₃ and Sn–H)"}, {"series": "recombinative desorption, as the site's atoms change (reaction: CH₃* + H* → CH₄(g); crystal: Ge; face: (110); cover of the other sites: H; site: two bonded surface atoms)", "what_changes": "the site's atoms", "here": "at two bonded surface atoms (Ge–CH₃ and Sn–H)"}, {"series": "recombinative desorption, as the face changes (reaction: CH₃* + H* → CH₄(g); crystal: Ge; cover of the other sites: H; site's atoms: Ge and Sn)", "what_changes": "the face", "here": "(110), at two bonded surface atoms (Ge–CH₃ and Sn–H)"}, {"series": "recombinative desorption, as the site changes (reaction: CH₃* + H* → CH₄(g); crystal: Ge; face: (110); cover of the other sites: H; site's atoms: Ge and Sn)", "what_changes": "the site", "here": "at two bonded surface atoms (Ge–CH₃ and Sn–H)"}], "method": {"slab": "The slab has 5 atomic layers, and was built at the bulk's r²SCAN+rVV10 lattice constants. Its lowest layer is held, as is the underside's ending of H. The top's reconstruction and cover were chosen, and weren't tested against others. For this record DFT relaxed all but the 24 held atoms of the slab's 87 (SnGe₅₉CH₂₆), in a periodic cell of 12.00 by 11.31 Å at 90° (1.36 nm²) that is 25 Å high.", "dft": "Plane-wave PAW DFT in our DFT code, with a cutoff of 510 eV (around which the plane waves fade out), a 2×2 mesh of k-points shifted from Γ by 0.5 and 0.5 of a step, Gaussian smearing of 0.02 eV and a dipole correction. Each gas is one molecule in a box, at the same cutoff. Structures were converged on r²SCAN+rVV10's own forces, to 0.03 eV/Å unless a doubt says otherwise, by our optimiser, in which a learned potential only chooses the next point. Each energy is then a single point with a search for lower electronic states, magnetic ones included. The values in HSE06-D3(BJ), rev-vdW-DF2 and RPBE are such single points on r²SCAN+rVV10's structures, and not those methods' own minima or saddles. RPBE has no dispersion term, so can put a state that dispersion binds, as it does a large adsorbed molecule, far too high.", "search": "Paths were searched with the potential PET-MAD (PET-MAD-S 1.6, learned from r²SCAN without spin), with D3(BJ) added. From 2 choices of reacting atoms it relaxed 193 poses with the bonds half made, tried to climb from 8 of them to saddles, and drove the bonds from 20 other starts, and found 18 paths, repeats included. One of the lowest paths was then tried in DFT. Each saddle has a negative curvature in DFT, and was followed down on both sides. A lower path, or another reaction altogether, may exist.", "clusters": "A value “on a cluster” is the slab's in HSE06-D3(BJ), plus the named method's less HSE06-D3(BJ)'s on CH16Ge5Sn, which is cut from each structure around the reacting atoms, with H on its 10 cut bonds. A gas is its own cluster. Those runs are our DFT code's, all-electron and scalar-relativistic, with the functionals in x2c-TZVPPall with added diffuse functions, and with no counterpoise correction. CCSD(T) is on restricted Hartree–Fock orbitals, with a frozen core and frozen natural orbitals, in x2c-TZVPPall, and MP2 adds the step to x2c-QZVPPall with diffuse functions, without extrapolating. Whatever the cluster leaves out, such as most of a molecule's binding by dispersion, stays the hybrid's. As a test of the cut, the change from r²SCAN+rVV10 to HSE06-D3(BJ) in the barrier differs by 0.00 eV between cluster and slab, or 0% of that value.", "zero_point_terms": "They are harmonic, from the vibrations of 13 atoms at and around the reacting bonds, with all the others held. Each is for r²SCAN+rVV10's own states, and needn't suit a method whose value is between others.", "warnings": "The optimiser's points go through the program's interface for dynamics, which can warn of a trajectory's energy whenever the search jumps to an unrelated structure. A real change of electronic state at a given structure shows against its single point, and is then listed as a doubt."}, "known_errors": ["This sort of step missed our check against measurements. Against 6 measured barriers to the desorption of H₂ from Si, Ge and diamond, and of HCl and HBr from Ge, with zero-point terms added and the lowest of our mechanisms for each, r²SCAN+rVV10 was off by 0.33 eV on average (15% of their mean size), and too high in 4. On the same structures the error was 0.34 eV (15%) in HSE06-D3(BJ), 0.43 eV (19%) in rev-vdW-DF2, 0.49 eV (21%) in RPBE. Of 8 differences over 0.3 eV between those cases, r²SCAN+rVV10 had the right sign in 8, and was off by 0.63 eV (39%) on average. Most of the references rest on desorption peaks with an assumed prefactor, and are uncertain by about 15%. The largest misses, on diamond, are each for one mechanism. ", "In 94 random steps of this kind, a second search with two to four times the tries found a path more than 0.1 eV lower, or one with no barrier, in 6, where barriers averaged 1.0 eV. Six slower ones hadn't ended, and neither search can find a mechanism that wasn't among its routes.", "On our structures, mostly of non-metals, VASP's single points repeated 133 of r²SCAN+rVV10's barriers to 0.008 eV on average (1% of their mean size), and 159 reaction energies to 0.012 eV (1%). A finer k-mesh moved such values by under 0.01 eV on average (under 1%), and by 0.17 eV at most.", "Energies are electronic ones, extrapolated to no smearing, with no zero-point, thermal or entropy terms and no spin–orbit coupling. They hold for this slab and coverage, and the slab's size wasn't varied for this case."], "doubts": ["Some of these results are doubtful; see the notes after them."], "reacting_bonds": {"site_and_mechanism": "the two groups join and leave", "bonds_to_form": ["C84–H83"], "bonds_to_break": ["Ge8–C84", "Sn4–H83"], "pairs_that_the_search_drew_together": ["Ge8–H83"]}, "outcome": "One saddle was found on the path.", "values": [{"quantity": "barrier", "definition": "The energy of the saddle less that of the surface before the step. The path itself starts 0.76 eV above the latter, and no barrier between those two was calculated.", "eV": {"r²SCAN+rVV10": 2.13, "CCSD(T) on a cluster": 2.35, "HSE06-D3(BJ)": 2.2, "rev-vdW-DF2": 1.84, "RPBE": 1.91, "ωB97M-V on a cluster": 2.43}, "agreement": "The slab's 3 methods with dispersion span 0.36 eV, or 17% of r²SCAN+rVV10's value.", "zero_point_term_to_add_eV": {"r²SCAN+rVV10": -0.06}}, {"quantity": "reverse barrier", "definition": "The energy of the saddle less that of the path's end.", "eV": {"r²SCAN+rVV10": 1.72, "CCSD(T) on a cluster": 1.87, "HSE06-D3(BJ)": 1.78, "rev-vdW-DF2": 1.81, "RPBE": 2.01, "ωB97M-V on a cluster": 1.88}, "agreement": "The slab's 3 methods with dispersion span 0.09 eV, or 5% of r²SCAN+rVV10's value.", "zero_point_term_to_add_eV": {"r²SCAN+rVV10": -0.12}}, {"quantity": "reaction energy", "definition": "The energy of the products apart less that of the surface before the step. It's negative where the step releases energy. The surface after is the lowest of 3 relaxed forms.", "eV": {"r²SCAN+rVV10": 0.56, "CCSD(T) on a cluster": 0.65, "HSE06-D3(BJ)": 0.62, "rev-vdW-DF2": 0.16, "RPBE": -0.24, "ωB97M-V on a cluster": 0.74}, "agreement": "The slab's 3 methods with dispersion agree on the sign, and span 0.46 eV, or 82% of r²SCAN+rVV10's value. RPBE, without dispersion, has the opposite sign to r²SCAN+rVV10.", "zero_point_term_to_add_eV": {"r²SCAN+rVV10": 0.03}}, {"quantity": "reaction energy before anything leaves", "definition": "The energy of the path's end less that of the surface before the step.", "eV": {"r²SCAN+rVV10": 0.41, "CCSD(T) on a cluster": 0.48, "HSE06-D3(BJ)": 0.42, "rev-vdW-DF2": 0.04, "RPBE": -0.11, "ωB97M-V on a cluster": 0.55}, "agreement": "The slab's 3 methods with dispersion agree on the sign, and span 0.38 eV, or 93% of r²SCAN+rVV10's value. RPBE, without dispersion, has the opposite sign to r²SCAN+rVV10.", "zero_point_term_to_add_eV": {"r²SCAN+rVV10": 0.07}}, {"quantity": "desorption energy of what leaves", "definition": "The energy of the products apart less that of the path's end. It includes the surface's relaxation afterwards, and no barrier to it was searched for.", "eV": {"r²SCAN+rVV10": 0.15, "CCSD(T) on a cluster": 0.17, "HSE06-D3(BJ)": 0.2, "rev-vdW-DF2": 0.13, "RPBE": -0.14, "ωB97M-V on a cluster": 0.19}, "agreement": "The slab's 3 methods with dispersion agree on the sign, and span 0.07 eV, or 47% of r²SCAN+rVV10's value. RPBE, without dispersion, has the opposite sign to r²SCAN+rVV10.", "zero_point_term_to_add_eV": {"r²SCAN+rVV10": -0.03}}], "rate_constants": {"about": "log₁₀ of rates in s⁻¹ over one saddle at one site, by harmonic transition-state theory. Each takes its method's energies, and r²SCAN+rVV10's quantum vibrations of the atoms that the zero-point terms cover, with those under 50 cm⁻¹ raised to that. The spread is that of the methods with dispersion. It isn't the whole error, since tunnelling, other paths, anharmonic motion and the other atoms' entropy are left out. None is given where a barrier is too low for the theory, or from a molecule that the method binds by under 3kT. They haven't been checked against measurements, and aren't rates of growth or etching.", "tables": [{"of": "From the surface before the step over the saddle.", "rates": [{"celsius": 300, "log10_per_second": {"r²SCAN+rVV10": -4.8, "CCSD(T) on a cluster": -6.8, "HSE06-D3(BJ)": -5.5, "rev-vdW-DF2": -2.3, "RPBE": -2.9, "ωB97M-V on a cluster": -7.5}, "spread_in_decades": 5.2}, {"celsius": 400, "log10_per_second": {"r²SCAN+rVV10": -2.1, "CCSD(T) on a cluster": -3.7, "HSE06-D3(BJ)": -2.6, "rev-vdW-DF2": 0.0, "RPBE": -0.4, "ωB97M-V on a cluster": -4.4}, "spread_in_decades": 4.4}, {"celsius": 500, "log10_per_second": {"r²SCAN+rVV10": 0.0, "CCSD(T) on a cluster": -1.5, "HSE06-D3(BJ)": -0.5, "rev-vdW-DF2": 1.8, "RPBE": 1.4, "ωB97M-V on a cluster": -2.0}, "spread_in_decades": 3.8}]}, {"of": "Backwards from the path's end over the saddle. The molecule can desorb instead, so this doesn't rank gases by how readily they react.", "rates": [{"celsius": 300, "log10_per_second": {"r²SCAN+rVV10": null, "CCSD(T) on a cluster": null, "HSE06-D3(BJ)": -3.4, "rev-vdW-DF2": null, "RPBE": null, "ωB97M-V on a cluster": -4.3}}]}]}, "states": {"about": "All of these are r²SCAN+rVV10's, unless a key names another method. An atom's number is its place in the cell, and a bonded neighbour is any atom within about 1.3 times the sum of the covalent radii, which at a saddle can be a mere contact. Energies count from the surface before the step, with any arriving gas far away. An imaginary wavenumber is from DFT's curvature along a direction that the optimiser's model gave, so its size is a lower limit. Stiff vibrations are the harmonic ones above 1300 cm⁻¹, of the atoms around the reacting bonds alone. Bader's charges are left out where their basins were doubtful, and on a slab with covalent bonds between like atoms, where their signs can mislead. Löwdin's are on another scale, and are too positive by the electrons that their orbitals miss, as their mean shows. A slab's gap and edges are those of the whole thin slab at its k-points, surface states and underside included, so they aren't the material's own. Those points omit Γ, so they can overstate even the slab's gap, and serve only to compare states. Where a molecule has no bound empty level, its LUMO is a state of its box. The dipole is the whole cell's, and is positive where its positive end is on top.", "in_order": [{"state": "the surface before the step", "is": "a minimum", "energy_eV": 0.0, "lengths_Å": {"C84–H83": 4.24, "Ge8–C84": 1.97, "Sn4–H83": 1.72, "Ge8–H83": 3.61}, "stiff_vibrations_per_cm": [1447, 1447, 1838, 2031, 2040, 3035, 3126, 3135], "bonded_neighbours_Å": {"Sn4": "H83 1.72, Ge8 2.59, Ge7 2.59, Ge16 2.61", "Ge8": "C84 1.97, Ge5 2.41, Ge20 2.45, Sn4 2.59", "H83": "Sn4 1.72", "C84": "H85 1.09, H87 1.09, H86 1.09, Ge8 1.97"}, "loewdin_charges_e": {"Sn4": 0.31, "Ge8": 0.22, "H83": -0.08, "C84": -0.67, "mean of all atoms": 0.03}, "gap_eV": {"r²SCAN+rVV10": 2.11, "HSE06-D3(BJ)": 2.47}, "band_edges_from_the_vacuum_eV": {"r²SCAN+rVV10": {"highest_filled": -4.86, "lowest_empty": -2.74}, "HSE06-D3(BJ)": {"highest_filled": -5.02, "lowest_empty": -2.56}}, "dipole_e_Å": 0.08}, {"state": "the path's start", "is": "a minimum", "energy_eV": 0.76, "lengths_Å": {"C84–H83": 2.79, "Ge8–C84": 1.96, "Sn4–H83": 1.95, "Ge8–H83": 1.6}, "other_bonds_since_the_reactants": "Sn4–Ge8 parted"}, {"state": "the saddle", "is": "a saddle", "energy_eV": 2.13, "lengths_Å": {"C84–H83": 1.58, "Ge8–C84": 2.21, "Sn4–H83": 2.26, "Ge8–H83": 1.62}, "angles_deg": {"Ge8–C84–H83": 47, "Sn4–H83–C84": 170}, "imaginary_wavenumber_per_cm": 1180, "stiff_vibrations_per_cm": [1431, 1443, 1751, 2000, 2044, 3022, 3120, 3151], "bonded_neighbours_Å": {"Sn4": "Ge7 2.68, Ge16 2.70, Ge8 2.82", "Ge8": "H83 1.62, C84 2.21, Ge5 2.42, Ge20 2.44, Sn4 2.82", "H83": "Ge8 1.62", "C84": "H86 1.09, H87 1.09, H85 1.09, Ge8 2.21"}, "loewdin_charges_e": {"Sn4": 0.06, "Ge8": 0.2, "H83": 0.16, "C84": -0.6, "mean of all atoms": 0.03}, "gap_eV": {"r²SCAN+rVV10": 1.81, "HSE06-D3(BJ)": 2.19}, "dipole_e_Å": 0.13}, {"state": "the path's end", "is": "a minimum", "energy_eV": 0.41, "lengths_Å": {"C84–H83": 1.09, "Ge8–C84": 3.48, "Sn4–H83": 3.68, "Ge8–H83": 3.45}, "bonded_neighbours_Å": {"Sn4": "Ge8 2.62, Ge7 2.68, Ge16 2.78", "Ge8": "Ge5 2.42, Ge20 2.44, Sn4 2.62", "H83": "C84 1.09", "C84": "H87 1.09, H83 1.09, H86 1.09, H85 1.09"}, "loewdin_charges_e": {"Sn4": 0.12, "Ge8": 0.12, "H83": 0.2, "C84": -0.64, "mean of all atoms": 0.03}, "gap_eV": {"r²SCAN+rVV10": 1.06, "HSE06-D3(BJ)": 1.41}, "dipole_e_Å": 0.03}, {"state": "the surface after the step", "is": "a minimum", "stiff_vibrations_per_cm": [2011, 2038], "bonded_neighbours_Å": {"Sn4": "Ge8 2.62, Ge7 2.68, Ge16 2.79", "Ge8": "Ge5 2.42, Ge20 2.43, Sn4 2.62"}, "loewdin_charges_e": {"Sn4": 0.12, "Ge8": 0.1, "mean of all atoms": 0.03}, "gap_eV": {"r²SCAN+rVV10": 1.0, "HSE06-D3(BJ)": 1.34}, "band_edges_from_the_vacuum_eV": {"r²SCAN+rVV10": {"highest_filled": -4.98, "lowest_empty": -3.98}, "HSE06-D3(BJ)": {"highest_filled": -5.12, "lowest_empty": -3.77}}, "dipole_e_Å": -0.03}, {"state": "the leaving gas", "is": "a molecule of CH₄", "lengths_Å": {"C84–H83": 1.09}, "bonded_neighbours_Å": {"H83": "C84 1.09", "C84": "H83 1.09, H86 1.09, H85 1.09, H87 1.09"}, "loewdin_charges_e": {"H83": 0.21, "C84": -0.65, "mean of all atoms": 0.04}, "homo_lumo_gap_eV": {"r²SCAN+rVV10": 9.73, "HSE06-D3(BJ)": 10.18}}]}, "structures": {"about": "Positions in Å of the reacting groups and the atoms that hold them, with the vacuum along +z. The slab is periodic in its plane, so two bonded atoms may be printed a cell apart. The minima and saddles are r²SCAN+rVV10's.", "the path's start": "Sn4 1.83 3.75 15.86; Ge5 6.00 4.20 15.16; Ge7 -0.04 5.60 15.26; Ge8 4.26 5.87 15.23; Ge16 1.98 2.86 13.32; Ge20 4.05 7.16 13.19; H83 2.76 5.31 15.15; C84 4.28 6.78 16.97; H85 5.31 7.08 17.20; H86 3.65 7.66 16.96; H87 3.93 6.08 17.73", "the saddle": "Sn4 1.94 3.86 15.84; Ge5 6.06 4.18 15.16; Ge7 0.03 5.65 15.26; Ge8 4.06 5.52 14.99; Ge16 2.01 2.88 13.32; Ge20 3.97 7.14 13.18; H83 3.23 5.64 16.38; C84 4.31 6.70 16.85; H85 5.25 7.17 16.56; H86 3.55 7.46 16.99; H87 4.46 6.09 17.74", "the path's end": "Sn4 1.86 3.88 15.92; Ge5 5.95 4.25 15.13; Ge7 -0.03 5.65 15.26; Ge8 3.80 5.31 14.89; Ge16 2.07 2.90 13.32; Ge20 3.97 7.07 13.21; H83 2.87 6.86 17.83; C84 3.95 7.05 17.90; H85 4.34 7.29 16.91; H86 4.13 7.89 18.56; H87 4.45 6.16 18.29"}, "notes_on_the_results": {"doubts": ["As relaxed, the path's start differs from the surface as it was built and described: it has gained 1 Ge–H bond.", "The path's start lies 0.76 eV above the surface before the step. No path up to it was converged, so a higher saddle may lie there."]}, "run_times": ["relaxations with the learned potential PET-MAD and D3(BJ) (87 atoms): 25 s on 8 vCPUs (AMD EPYC).", "search for the step's paths with the learned potential PET-MAD and D3(BJ) (87 atoms): 2,284 s on 16 vCPUs (AMD EPYC).", "r²SCAN+rVV10 relaxation in our DFT code, with the learned potential PET-MAD choosing the steps, 4 runs (82 to 87 atoms): 80 to 203 s each on 16 vCPUs (AMD EPYC, Intel Xeon).", "r²SCAN+rVV10 single point in our DFT code, with a search for lower electronic states, 8 runs (82 to 87 atoms): 98 to 1,049 s each on 16 vCPUs (AMD EPYC, Intel Xeon).", "r²SCAN+rVV10 search for saddles and their ends in our DFT code, with the learned potential PET-MAD choosing the steps (87 atoms): 631 s on 16 vCPUs (AMD EPYC).", "r²SCAN+rVV10 relaxation of a molecule in our DFT code, with the learned potential PET-MAD choosing the steps (5 atoms): 21 s on 8 vCPUs (Intel Xeon).", "r²SCAN+rVV10 single point of a molecule in our DFT code, with a search for lower electronic states (5 atoms): 23 s on 8 vCPUs (AMD EPYC 9755).", "rev-vdW-DF2 single point of a molecule in our DFT code, with a search for lower electronic states (5 atoms): 14 s on 8 vCPUs (AMD EPYC).", "RPBE single point of a molecule in our DFT code, with a search for lower electronic states (5 atoms): 11 s on 8 vCPUs (Intel Xeon).", "HSE06-D3(BJ) single point of a molecule in our DFT code, with a search for lower electronic states (5 atoms): 12 s on 8 vCPUs (AMD EPYC 9755).", "rev-vdW-DF2 single point in our DFT code, with a search for lower electronic states (87 atoms): 131 s on 16 vCPUs (AMD EPYC).", "RPBE single point in our DFT code, with a search for lower electronic states (87 atoms): 165 s on 16 vCPUs (Intel Xeon).", "HSE06-D3(BJ) single point in our DFT code, with a search for lower electronic states (87 atoms): 23 s on one H100.", "rev-vdW-DF2 single points on 3 structures in our DFT code, with a search for lower electronic states (87 atoms): 834 s on 16 vCPUs (Intel Xeon).", "RPBE single points on 3 structures in our DFT code, with a search for lower electronic states (87 atoms): 325 s on 16 vCPUs (AMD EPYC).", "HSE06-D3(BJ) single points on 3 structures in our DFT code, with a search for lower electronic states (87 atoms): 67 s on one H100.", "r²SCAN+rVV10 force constants by finite differences in our DFT code, 4 runs (82 to 87 atoms): 512 to 2,067 s each on 16 vCPUs (AMD EPYC, Intel Xeon).", "r²SCAN+rVV10 force constants by finite differences in our DFT code (5 atoms): 121 s on 8 vCPUs (Intel Xeon).", "single points of a molecule or a capped cluster in HSE06-D3(BJ), ωB97M-V, r²SCAN+rVV10, in a triple-zeta basis, in our DFT code, 5 runs (5 to 23 atoms): 9 to 74 s each on 8 vCPUs (Intel Xeon).", "CCSD(T) of a molecule or a capped cluster in a triple-zeta basis, with MP2 in a quadruple-zeta one, in our DFT code, 4 runs (18 to 23 atoms): 70 to 311 s each on 32 vCPUs (AMD EPYC, Intel Xeon).", "CCSD(T) of a molecule or a capped cluster in a triple-zeta basis, with MP2 in a quadruple-zeta one, in our DFT code (5 atoms): 11 s on 8 vCPUs (Intel Xeon)."]}